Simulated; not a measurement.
{"formula": "Cr5Al8", "space_group": "I-43m", "property": "Bader charges", "method": {"name": "r²SCAN, with Bader's analysis of the density", "program": "our DFT code", "known_error": "In our tests on over 100 crystals, our DFT code's and VASP's mean charges of an element differed by 0.01 e in the median, and by about 0.3 e at most, in perchlorates, where our DFT code's match a calculation with all the electrons."}, "notes": ["Sites are numbered by element in the order of the structure's list, and are given only where an element's atoms differ by 0.05 e or more.", "A Bader charge is not an oxidation state: in a salt it's usually smaller, and in an alloy it also counts how the atoms share the space.", "Our own script averages the atoms' charges, and gives any maximum of the density on a bond between two like atoms of a non-metal or metalloid to those atoms.", "Electrons between the atoms, as in an electride, count as an atom's unless the density has a maximum there.", "The remaining notes are on the crystal's structure and ground state.", "r²SCAN puts the magnetic metals Cr, Fe and Co too low in energy beside many of their compounds, so one that has been made can seem unstable, most of all where that element is among its competing phases.", "r²SCAN can give a metal moments that are too large, or that the real one lacks, and can choose the wrong order.", "r²SCAN's large moments on Cr made several metals' volumes over 5% too large in our tests."], "values": {"mean_charges_e": {"Cr": -0.25, "Al": 0.16}, "charges_of_unlike_sites_e": {"Al1": 0.22, "Al2": 0.14}, "mean_basin_volumes_Å3": {"Cr": 15.2, "Al": 14.3}}, "structure": {"cell": {"a": 9.129}, "sites": [["Cr", "8c", 0.1703, 0.1703, 0.1703], ["Cr", "12e", 0.3474, 0, 0], ["Al", "8c", 0.388, 0.388, 0.388], ["Al", "24g", 0.182, 0.182, 0.4718]], "relaxed_in": "r²SCAN", "starting_structure": "a calculated one from the Open Quantum Materials Database"}, "ground_state": {"method": "r²SCAN", "program": "our DFT code", "energy_above_hull_meV_per_atom": 61, "magnetic_order": "antiferromagnetic"}, "run_times": {"this_property": ["Our DFT code, r²SCAN single point with Bader charges (52 atoms, 128 k-points, spin-polarised): 2.4 min on 16 vCPUs (Intel Xeon)."]}}